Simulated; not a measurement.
{"material": "amorphous SiO₂/largely crystalline HfO₂ with an oxide layer of 75% Ba and 25% Ga", "family": "dipole layers between amorphous silica and largely crystalline hafnia", "design": {"dopant": "Ba", "codopant": "Ga", "share": 25}, "added_cations_1e14_per_cm2": {"Ba": 5.44, "Ga": 1.81}, "method": "Learned potentials made this structure. NEP89 quenched the two films, and PET-MAD relaxed them, and then, with every mass set to 25 u, melted the middle of the stack at 5000 K, held it at 3200 K for 4.5 ps, cooled it to 1400 K in 9 ps and then to 100 K, and relaxed it. r²SCAN at 500 eV (PAW, Γ point, dipole correction) then relaxed it for up to 12 steps, towards 0.12 eV/Å. Atoms tagged 0 stayed where the potentials put them, and those tagged 2 moved as one body. The undoped stacks' and crystalline oxides' values were calculated beforehand in the DFT code, with the same PAW files. A threshold shift is the vacuum step of a blank, which is the same stack with a layer of HfO₂, less this stack's.", "check_against_measurements": "This method missed its check: for six elements, differences between mean shifts were 0.32 V off, where 0.25 was allowed and predicting no change gives 0.44. That supports a large change's direction, and not its size. The other quantities are unchecked. No measured shift was compared for Ba. No measured shift was compared for Ga.", "limits": "There is no silicon channel, gate metal or fixed charge, and the layer was put at the interface by hand. The potentials have no explicit long-range electrostatics. PET-MAD's energies favour large dipoles more than r²SCAN's do, so it probably exaggerates differences between layers. The slab's free faces can set its gap. The melt's height is fixed by an assumed volume for each oxide, which the added thickness mostly repeats.", "note": "This is one small glass. Its step scatters from glass to glass by 0.6 to 1.2 V, depending on the layer, so only the mean of many is a prediction. A state's shares are as the DFT code divides it among the atoms, and another division would give other shares.", "zero_of_the_shifts": "The blank only adds HfO₂ to HfO₂, which should shift nothing, yet its vacuum step lies 0.26 ± 0.05 V from that of the stack with no layer, for an unknown cause. So the zero of these shifts is unsure by about that much, and those from the blank were mostly more negative than the measured ones.", "threshold_shift_of_all_cells_V": {"mean": -0.986, "standard_error": 0.088, "cells": 128, "mean_from_the_stack_with_no_layer": -0.721}, "r2SCAN": {"vacuum_step_hafnia_less_silica_eV": -0.601, "slab_gap_eV": 4.124, "highest_filled_state_shares": {"O": 0.95, "Si": 0.0, "Hf": 0.04, "Ba": 0.0, "Ga": 0.0}, "lowest_empty_state_shares": {"O": 0.59, "Si": 0.09, "Hf": 0.02, "Ba": 0.26, "Ga": 0.05}, "threshold_shift_V": -0.133, "largest_force_left_eV_per_angstrom": 0.12, "dopants": {"Ba": {"effective_coordination_number": 5.56, "oxygen_bond_angstrom": 2.721, "share_of_its_oxygens_on_Si": 0.68, "share_of_its_oxygens_on_Hf": 0.41}, "Ga": {"effective_coordination_number": 3.78, "oxygen_bond_angstrom": 1.874, "share_of_its_oxygens_on_Si": 0.33, "share_of_its_oxygens_on_Hf": 0.5}}, "Si_O_Si_bridges": 41, "oxygens_on_one_Si": 14, "O_O_bonds": 0}, "structure_from_the_learned_potentials": {"cell_angstrom": [10.5, 10.5, 30.0], "elements": "O O Si O O O O O O O Si O O O Si Si O O Si Si O O Si Si O O Si O Si Si O Si Si Si Si Si O Si Si O Si O Si O O O O O Si O O O O O O Si O O O O O O O Si O O Si O O O O O O Hf Hf Hf O O O Hf O O O O O Hf O O O Hf Hf Hf O O O Hf O O O O O Hf O O O O O O O Hf O O O O Hf O Hf O O Hf Hf O O O Hf O O O O O Hf O Hf Hf Hf Hf O Hf O O O Hf O Hf O Ba Ba O O O O O Ga O Ba O Ba Ga O Ba Ba", "tags": "10100010110100101111011010000011100011111111101011110000100000100001011122112221211122111112122221211212212122121111121221112222222111121112222111111111111111111", "positions_angstrom": [[9.951, 7.768, 11.673], [10.096, 2.97, 6.363], [2.177, 10.354, 11.447], [10.276, 7.886, 8.486], [8.275, 9.634, 7.842], [0.673, 5.413, 7.604], [8.732, 5.708, 10.208], [6.567, 9.819, 5.698], [0.857, 6.229, 10.06], [2.578, 2.794, 15.084], [7.968, 6.648, 6.712], [0.977, 5.001, 15.246], [10.433, 0.871, 7.907], [6.603, 4.826, 8.704], [6.311, 7.434, 13.256], [10.237, 1.318, 6.352], [4.633, 4.228, 12.858], [0.05, 2.854, 14.03], [9.901, 2.223, 17.265], [3.292, 4.665, 12.076], [8.426, 7.992, 5.856], [3.453, 0.919, 10.968], [5.726, 4.589, 14.027], [3.906, 7.888, 8.262], [3.328, 6.225, 11.599], [9.047, 0.356, 5.728], [1.273, 0.52, 8.738], [5.052, 3.951, 6.882], [8.095, 9.594, 6.23], [8.754, 8.41, 8.794], [7.743, 3.189, 10.574], [3.815, 7.773, 11.366], [3.208, 2.256, 10.037], [2.573, 0.771, 6.198], [4.541, 2.48, 7.333], [5.128, 10.182, 6.363], [2.79, 8.914, 11.91], [1.385, 3.722, 14.386], [8.723, 8.847, 11.762], [5.939, 7.857, 14.773], [8.047, 4.374, 9.542], [5.199, 7.91, 12.191], [2.372, 2.225, 16.596], [3.131, 3.668, 10.795], [2.044, 4.232, 12.967], [2.347, 10.496, 7.634], [6.667, 3.294, 14.208], [4.578, 6.407, 8.113], [10.054, 6.209, 11.104], [10.119, 5.184, 12.301], [7.69, 8.133, 12.816], [7.382, 10.309, 15.171], [7.896, 7.128, 8.281], [5.435, 1.147, 7.045], [3.135, 2.264, 6.537], [9.962, 4.317, 7.325], [9.134, 3.616, 17.008], [4.354, 2.448, 8.939], [2.32, 7.533, 8.023], [6.473, 6.124, 6.354], [8.878, 5.3, 6.602], [1.109, 0.936, 5.517], [4.096, 8.242, 9.831], [0.96, 6.769, 8.498], [9.624, 3.639, 8.772], [4.681, 8.892, 7.248], [5.628, 5.337, 7.505], [1.756, 1.999, 9.331], [3.78, 10.468, 5.439], [8.857, 10.378, 12.208], [1.288, 0.58, 12.512], [1.29, 10.081, 10.04], [5.85, 5.789, 22.551], [7.105, 2.287, 24.132], [8.644, 4.13, 19.152], [6.075, 2.29, 20.435], [8.573, 5.791, 22.737], [5.851, 2.288, 22.55], [5.813, 0.538, 24.507], [3.497, 7.561, 19.146], [5.811, 7.544, 24.506], [1.992, 0.81, 20.192], [0.782, 1.764, 16.554], [9.869, 9.164, 18.945], [0.558, 4.04, 24.498], [9.689, 7.54, 23.025], [2.222, 9.211, 18.819], [9.926, 5.959, 18.821], [4.707, 4.039, 20.913], [3.549, 0.382, 18.997], [8.67, 0.421, 19.21], [7.107, 9.286, 24.132], [7.232, 0.522, 20.695], [3.325, 2.29, 22.746], [5.853, 9.285, 22.549], [9.688, 4.04, 23.024], [0.559, 0.539, 24.499], [7.393, 9.498, 18.676], [8.575, 9.289, 22.738], [4.651, 2.314, 18.948], [4.766, 9.294, 18.895], [4.437, 7.542, 23.036], [7.436, 5.629, 18.698], [8.254, 7.538, 24.555], [3.0, 4.04, 24.558], [4.745, 7.545, 20.863], [5.812, 4.042, 24.507], [4.686, 0.514, 20.845], [8.252, 4.04, 24.551], [1.85, 9.288, 24.132], [9.921, 4.087, 20.826], [0.558, 7.54, 24.499], [8.99, 7.838, 16.445], [8.965, 0.921, 17.13], [6.147, 5.808, 20.404], [3.616, 7.376, 17.028], [0.809, 2.339, 20.553], [0.601, 5.784, 22.542], [7.224, 4.058, 20.662], [1.851, 5.787, 24.131], [7.106, 5.79, 24.132], [10.05, 7.537, 20.957], [2.02, 7.559, 20.668], [7.522, 2.295, 18.902], [9.688, 0.54, 23.026], [3.323, 9.292, 22.746], [2.999, 0.54, 24.561], [3.323, 5.791, 22.745], [0.598, 2.288, 22.544], [8.254, 0.538, 24.554], [4.439, 0.54, 23.038], [9.985, 0.54, 20.868], [8.324, 7.546, 18.481], [0.778, 9.191, 20.374], [6.122, 9.291, 20.403], [4.439, 4.042, 23.035], [1.978, 3.951, 20.528], [3.491, 4.193, 19.208], [6.584, 7.568, 17.207], [0.6, 9.285, 22.544], [8.571, 2.289, 22.738], [1.852, 2.289, 24.13], [2.997, 7.54, 24.56], [0.756, 5.914, 20.405], [4.763, 5.76, 18.929], [1.083, 6.893, 16.77], [6.661, 1.463, 11.956], [8.195, 8.861, 10.224], [3.309, 0.976, 17.006], [6.589, 5.822, 13.298], [10.173, 2.321, 18.887], [5.168, 5.173, 15.431], [5.157, 6.819, 16.303], [2.471, 3.375, 17.699], [10.492, 2.779, 11.415], [2.214, 5.875, 18.897], [10.073, 0.233, 14.529], [7.381, 8.689, 15.908], [7.253, 7.556, 20.339], [6.365, 1.715, 16.449], [8.964, 5.003, 14.652]]}, "structure_after_r2SCAN": {"cell_angstrom": [10.5, 10.5, 30.0], "elements": "O O Si O O O O O O O Si O O O Si Si O O Si Si O O Si Si O O Si O Si Si O Si Si Si Si Si O Si Si O Si O Si O O O O O Si O O O O O O Si O O O O O O O Si O O Si O O O O O O Hf Hf Hf O O O Hf O O O O O Hf O O O Hf Hf Hf O O O Hf O O O O O Hf O O O O O O O Hf O O O O Hf O Hf O O Hf Hf O O O Hf O O O O O Hf O Hf Hf Hf Hf O Hf O O O Hf O Hf O Ba Ba O O O O O Ga O Ba O Ba Ga O Ba Ba", "tags": "10100010110100101111011010000011100011111111101011110000100000100001011122112221211122111112122221211212212122121111121221112222222111121112222111111111111111111", "positions_angstrom": [[9.996, 7.768, 11.677], [10.096, 2.97, 6.363], [2.179, 10.379, 11.455], [10.276, 7.886, 8.486], [8.275, 9.634, 7.842], [0.673, 5.413, 7.604], [8.747, 5.751, 10.152], [6.567, 9.819, 5.698], [0.881, 6.234, 10.056], [2.673, 3.202, 14.932], [7.968, 6.648, 6.712], [1.015, 5.332, 15.024], [10.433, 0.871, 7.907], [6.603, 4.826, 8.704], [6.342, 7.643, 13.199], [10.237, 1.318, 6.352], [4.567, 4.422, 13.039], [0.078, 3.044, 14.036], [10.088, 2.761, 17.115], [3.341, 4.749, 12.039], [8.426, 7.992, 5.856], [3.454, 0.896, 10.956], [5.734, 4.854, 14.092], [3.906, 7.888, 8.262], [3.441, 6.288, 11.502], [9.047, 0.356, 5.728], [1.273, 0.52, 8.738], [5.052, 3.951, 6.882], [8.095, 9.594, 6.23], [8.754, 8.41, 8.794], [7.771, 3.251, 10.663], [3.85, 7.852, 11.325], [3.24, 2.25, 10.056], [2.573, 0.771, 6.198], [4.541, 2.48, 7.333], [5.128, 10.182, 6.363], [2.764, 8.916, 11.892], [1.384, 3.993, 14.239], [8.846, 8.932, 11.751], [6.013, 8.165, 14.69], [8.043, 4.38, 9.571], [5.221, 8.099, 12.142], [2.558, 2.732, 16.477], [3.317, 3.648, 10.838], [1.969, 4.397, 12.763], [2.347, 10.496, 7.634], [6.711, 3.584, 14.271], [4.578, 6.407, 8.113], [10.06, 6.222, 11.066], [10.061, 5.182, 12.245], [7.749, 8.283, 12.782], [7.378, 10.765, 14.895], [7.896, 7.128, 8.281], [5.435, 1.147, 7.045], [3.135, 2.264, 6.537], [9.962, 4.317, 7.325], [9.383, 4.19, 16.886], [4.354, 2.448, 8.939], [2.32, 7.533, 8.023], [6.473, 6.124, 6.354], [8.878, 5.3, 6.602], [1.109, 0.936, 5.517], [4.116, 8.322, 9.796], [0.96, 6.769, 8.498], [9.624, 3.639, 8.772], [4.681, 8.892, 7.248], [5.628, 5.337, 7.505], [1.777, 2.006, 9.342], [3.78, 10.468, 5.439], [9.058, 10.441, 12.223], [1.359, 0.62, 12.562], [1.262, 10.107, 10.06], [6.096, 6.389, 22.39], [7.351, 2.887, 23.972], [8.865, 4.722, 18.996], [6.302, 2.896, 20.289], [8.819, 6.391, 22.577], [6.097, 2.888, 22.39], [6.059, 1.138, 24.347], [3.687, 8.16, 18.984], [6.057, 8.144, 24.346], [2.211, 1.414, 20.067], [0.995, 2.209, 16.534], [10.064, 9.762, 18.783], [0.804, 4.64, 24.338], [9.935, 8.14, 22.865], [2.428, 9.819, 18.681], [10.148, 6.566, 18.648], [4.945, 4.66, 20.734], [3.755, 0.964, 18.887], [8.877, 1.012, 19.08], [7.353, 9.886, 23.972], [7.457, 1.114, 20.552], [3.571, 2.89, 22.586], [6.099, 9.884, 22.388], [9.934, 4.639, 22.864], [0.805, 1.139, 24.339], [7.581, 10.111, 18.503], [8.821, 9.888, 22.578], [4.864, 2.9, 18.807], [4.974, 9.883, 18.734], [4.683, 8.142, 22.876], [7.662, 6.216, 18.535], [8.5, 8.138, 24.395], [3.246, 4.64, 24.398], [4.973, 8.12, 20.684], [6.058, 4.642, 24.347], [4.917, 1.105, 20.688], [8.498, 4.64, 24.39], [2.096, 9.888, 23.972], [10.159, 4.686, 20.649], [0.804, 8.139, 24.339], [9.145, 8.494, 16.235], [9.104, 1.495, 16.955], [6.365, 6.401, 20.224], [3.764, 7.909, 16.889], [1.015, 2.928, 20.392], [0.847, 6.384, 22.382], [7.461, 4.661, 20.512], [2.097, 6.387, 23.97], [7.352, 6.39, 23.971], [10.27, 8.132, 20.786], [2.235, 8.151, 20.503], [7.716, 2.89, 18.76], [9.934, 1.14, 22.866], [3.569, 9.892, 22.586], [3.245, 1.14, 24.401], [3.57, 6.391, 22.584], [0.844, 2.887, 22.384], [8.5, 1.138, 24.393], [4.685, 1.14, 22.877], [10.21, 1.12, 20.717], [8.538, 8.156, 18.316], [0.982, 9.785, 20.214], [6.337, 9.882, 20.237], [4.685, 4.642, 22.875], [2.217, 4.505, 20.358], [3.712, 4.764, 19.037], [6.752, 8.113, 17.094], [0.846, 9.885, 22.384], [8.817, 2.889, 22.578], [2.098, 2.889, 23.97], [3.243, 8.14, 24.399], [0.973, 6.507, 20.246], [4.998, 6.334, 18.703], [1.3, 7.199, 16.553], [6.824, 1.538, 12.47], [8.278, 8.912, 10.229], [3.552, 1.531, 16.891], [6.554, 6.033, 13.254], [10.333, 2.846, 18.75], [5.312, 5.507, 15.52], [5.323, 7.207, 16.329], [2.68, 3.95, 17.514], [10.441, 2.734, 11.409], [2.43, 6.439, 18.76], [10.236, 0.401, 14.649], [7.444, 9.158, 15.7], [7.476, 8.156, 20.15], [6.465, 2.138, 16.482], [8.987, 5.356, 14.511]]}, "run_times": ["melt and quench of 2 cells with the learned potential PET-MAD, 64 runs (161 atoms): 2,061 to 5,702 s each on 4 vCPUs (AMD EPYC, Intel Xeon).", "r²SCAN relaxation, 128 runs (161 atoms): 118 to 1,322 s each on 16 vCPUs (AMD EPYC, Intel Xeon).", "HSE06 single point, 4 runs (161 atoms): 533 to 965 s each on 16 vCPUs (AMD EPYC, Intel Xeon)."]}